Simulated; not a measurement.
{"formula": "Ba5Nb4O15", "space_group": "P-3m1", "property": "an insulator's gap by self-consistent GW, the same whatever the starting functional", "method": {"name": "QSGW, starting from the crystal as relaxed in r²SCAN", "program": "VASP 6.6.1; our DFT code", "as_run": ["QSGW, by VASP on top of our DFT code's G₀W₀, on the structure that r²SCAN relaxed in our DFT code, without spin–orbit coupling or phonons. Starting from HSE06, the levels and orbitals are iterated in both G and the screening."], "by_quantity": ["band gap, least direct gap: QSGW"], "in_general": "Quasiparticle self-consistent GW iterates the levels and orbitals until they reproduce themselves, so it doesn't depend on the starting functional. Its screening lacks the attraction between electrons and holes and is too weak, so its gaps were 0.55 eV wider than measured ones on average over 154 crystals (Großmann and colleagues, 2025). Spin–orbit coupling and phonons, which both narrow gaps, are left out. Our DFT code calculates the first step and VASP the further cycles. Our own scripts extrapolate the first step in plane waves and k-points, add the cycles' change, corrected for their coarse mesh, and interpolate onto denser bands."}, "notes": ["QSGW, by VASP on top of our DFT code's G₀W₀, on the structure that r²SCAN relaxed in our DFT code, without spin–orbit coupling or phonons. Starting from HSE06, the levels and orbitals are iterated in both G and the screening."], "caution": "Some of these results are doubtful; see the notes after them.", "structure": {"cell": {"a": 5.811, "c": 11.821}, "sites": [["Ba", "1a", 0, 0, 0], ["Ba", "2d", "1/3", "2/3", 0.2083], ["Ba", "2d", "1/3", "2/3", 0.5708], ["Nb", "2c", 0, 0, 0.317], ["Nb", "2d", "1/3", "2/3", 0.8948], ["O", "3e", 0.5, 0, 0], ["O", "6i", 0.1634, 0.8366, 0.3871], ["O", "6i", 0.1696, 0.8304, 0.8082]], "relaxed_in": "r²SCAN", "starting_structure": "a measured one from the Crystallography Open Database"}, "values": {"band_gap_by_QSGW_in_eV": 5.44, "least_direct_gap_by_QSGW_in_eV": 5.44}, "notes_on_the_results": {"notes": ["Band gap by QSGW: 5.44 eV, direct, at Γ. Other k-points, in another valley or along a flat band, lie so near an edge in energy that whether the gap is direct is too close to tell.", "Between the two edge states HSE06 gives a gap of 4.18 eV, one step of GW from it gives 4.84 and QSGW gives 5.44."], "on_the_method": {"caveats": ["The numerical error is about ±0.19 eV, its largest part from the last cycles' scatter."], "uncertainty_of_the_calculation": {"band gap": "0.19 eV"}}}, "run_times": {"this_calculation": ["Our DFT code, G₀W₀@HSE06 quasiparticle energies with their ground state (24 atoms, 9 k-points, 881 bands, 100 eV screening cutoff): 88 min on 4 vCPUs (AMD EPYC).", "Our DFT code, G₀W₀@HSE06 quasiparticle energies with their ground state (24 atoms, 18 k-points, 881 bands, 100 eV screening cutoff): 9.9 min on 16 vCPUs (AMD EPYC).", "Our DFT code, G₀W₀@r²SCAN quasiparticle energies with their ground state, 2 runs (24 atoms, 4 k-points): 1.8 min (881 bands, 100 eV screening cutoff) and 8.8 min (941 bands, 105 eV screening cutoff) on 4 vCPUs (AMD EPYC).", "Our DFT code, G₀W₀@r²SCAN quasiparticle energies with their ground state (24 atoms, 4 k-points, 1,760 bands, 165 eV screening cutoff): 6.6 min on 16 vCPUs (Intel Xeon).", "Our DFT code, G₀W₀@r²SCAN quasiparticle energies with their ground state (24 atoms, 4 k-points, 3,387 bands, 260 eV screening cutoff): 8.4 min on 60 vCPUs (AMD EPYC).", "Our DFT code, r²SCAN single point with band energies (24 atoms, 36 k-points, bands at 5 k-points): 11 s on 4 vCPUs (AMD EPYC)."]}}